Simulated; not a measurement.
{"formula": "C14H10N4", "space_group": "P2_1/c", "property": "orbital make-up of the electronic states", "method": {"name": "r²SCAN+rVV10, with Löwdin's projections of the states", "program": "our DFT code", "known_error": "In our tests on 61 crystals, our DFT code and VASP agreed within 0.05 eV on a centre and 1 point on a share nine times in ten, but another choice of orbitals often changes a share by 10 to 60% of itself, and typically moves a centre by 0.1 eV, or by 0.3 for an early metal's d and 0.7 for a metal's p."}, "notes": ["Our DFT code projects the states on free atoms' orbitals, made orthogonal by Löwdin's method, and our own script averages over energy, so counts and shares are approximate.", "A shell's centre is the mean energy of the middle 80% of its filled states, over all its element's atoms, and its marks are the means around their 10% and 90% points. Its count includes its share of the bonds, so a formally empty shell has one too.", "What a shell has below the lowest energy that is counted, as in the 2s bands of N, O and F, is left out, so its count can be short.", "Energies are from the valence-band top, and states are counted down to −12 eV. A shell may have gaps between its marks, so its centre is a mean and needn't be a level. Weight in a distant band can pull a mark far out, and the centre too.", "The shares of the highest filled and the lowest empty state are means over any states that are degenerate with them. Those within 0.3 eV can differ, since a flatter band nearby can outweigh that state.", "The rest of the states lies in shells that aren't named, such as most elements' outer s, or in no orbital, as between the atoms.", "The remaining notes are on the crystal's structure and ground state.", "In a crystal of molecules, the gap in r²SCAN+rVV10 was typically 35 to 45% narrower than by G₀W₀ in our tests."], "values": {"filled_shells": {"C 2p": {"electrons_per_atom": 2.7, "centre_eV": -4.42, "lower_mark_eV": -8.4, "upper_mark_eV": -1.1}, "H 1s": {"electrons_per_atom": 0.6, "centre_eV": -4.91, "lower_mark_eV": -7.8, "upper_mark_eV": -1.8}, "N 2p": {"electrons_per_atom": 3.5, "centre_eV": -2.42, "lower_mark_eV": -3.8, "upper_mark_eV": -1.6}}, "shares_within_0.3_eV_of_the_valence_band_top_percent": {"C 2p": 87, "H 1s": 8, "N 2p": 4, "the rest": 2}, "shares_within_0.3_eV_of_the_conduction_band_bottom_percent": {"C 2p": 78, "N 2p": 8, "H 1s": 7, "the rest": 7}, "shares_of_the_highest_filled_state_percent": {"C 2p": 82, "H 1s": 9, "N 2p": 8, "the rest": 2}, "shares_of_the_lowest_empty_state_percent": {"C 2p": 76, "N 2p": 9, "H 1s": 8, "the rest": 7}}, "structure": {"cell": {"a": 8.627, "b": 8.172, "c": 8.087, "beta": 107.78}, "sites": [["C", "4e", 0.0623, 0.0754, 0.1621], ["C", "4e", 0.1008, 0.5921, 0.4343], ["C", "4e", 0.1226, 0.165, 0.3335], ["C", "4e", 0.1655, 0.5185, 0.5959], ["C", "4e", 0.1811, 0.0577, 0.4829], ["C", "4e", 0.3436, 0.5377, 0.6987], ["C", "4e", 0.4349, 0.6331, 0.6099], ["H", "4e", 0.0236, 0.2382, 0.3529], ["H", "4e", 0.1795, 0.6631, 0.3802], ["H", "4e", 0.2222, 0.2489, 0.3352], ["H", "4e", 0.3589, 0.5967, 0.8246], ["H", "4e", 0.4033, 0.0818, 0.2283], ["N", "4e", 0.2275, 0.5283, 0.1012], ["N", "4e", 0.5057, 0.7093, 0.5368]], "relaxed_in": "r²SCAN+rVV10", "starting_structure": "a measured one from the Crystallography Open Database"}, "ground_state": {"method": "r²SCAN+rVV10", "program": "our DFT code", "energy_above_hull_meV_per_atom": 277, "magnetic_order": "none"}, "notes_on_the_results": {"notes": ["The remaining notes are on the crystal's structure and ground state.", "Its volume ends 5% smaller than in the measured structure from which it began. The calculation leaves out thermal and zero-point expansion."]}, "run_times": {"this_property": ["Our DFT code, r²SCAN+rVV10 single point with density of states (56 atoms, 36 k-points, 392-point k-mesh for the density of states): 1.7 min on 16 vCPUs (Intel Xeon)."]}}